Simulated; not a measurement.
{"formula": "Cs2PdTeS", "space_group": "Imm2", "property": "orbital make-up of the electronic states", "method": {"name": "r²SCAN+rVV10, with Löwdin's projections of the states", "program": "our DFT code", "known_error": "In our tests on 61 crystals, our DFT code and VASP agreed within 0.05 eV on a centre and 1 point on a share nine times in ten, but another choice of orbitals often changes a share by 10 to 60% of itself, and typically moves a centre by 0.1 eV, or by 0.3 for an early metal's d and 0.7 for a metal's p."}, "notes": ["Our DFT code projects the states on free atoms' orbitals, made orthogonal by Löwdin's method, and our own script averages over energy, so counts and shares are approximate.", "A shell's centre is the mean energy of the middle 80% of its filled states, over all its element's atoms, and its marks are the means around their 10% and 90% points. Its count includes its share of the bonds, so a formally empty shell has one too.", "Energies are from the valence-band top, and states are counted down to −12 eV, or −17 for Cs 5p, Te 5s, Te 5p and S 3p. A shell may have gaps between its marks, so its centre is a mean and needn't be a level. Weight in a distant band can pull a mark far out, and the centre too.", "The shares of the highest filled and the lowest empty state are means over any states that are degenerate with them. Those within 0.3 eV can differ, since a flatter band nearby can outweigh that state.", "The rest of the states lies in shells that aren't named, such as most elements' outer s, or in no orbital, as between the atoms. Most metals' empty p shells aren't projected on, so their neighbours' counts and shares take in part of that weight.", "The empty d shell of Cs isn't projected on, so the other atoms' shares take in part of that weight.", "These states are calculated without spin–orbit coupling, which would split Cs 5p and Te 5p.", "The remaining notes are on the crystal's structure and ground state.", "Without spin–orbit coupling, a narrow gap in r²SCAN+rVV10 of a compound of Sb, Te, Hg or Tl can be too wide as well as too narrow."], "structure": {"cell": {"a": 3.866, "b": 10.878, "c": 7.899}, "sites": [["Cs", "4d", 0, 0.1887, 0], ["Pd", "2a", 0, 0, 0.4509], ["Te", "2b", 0, 0.5, 0.1751], ["S", "2b", 0, 0.5, 0.7624]], "relaxed_in": "r²SCAN+rVV10", "starting_structure": "a calculated one from the Open Quantum Materials Database"}, "values": {"filled_shells": {"Cs 5p": {"electrons_per_atom": 6.0, "centre_eV": -8.95, "lower_mark_eV": -9.5, "upper_mark_eV": -8.5}, "Pd 4d": {"electrons_per_atom": 9.2, "centre_eV": -2.31, "lower_mark_eV": -4.1, "upper_mark_eV": -0.8}, "Te 5s": {"electrons_per_atom": 1.8, "centre_eV": -10.71, "lower_mark_eV": -11.2, "upper_mark_eV": -7.9}, "Te 5p": {"electrons_per_atom": 4.7, "centre_eV": -2.01, "lower_mark_eV": -4.3, "upper_mark_eV": -0.4}, "S 3p": {"electrons_per_atom": 5.0, "centre_eV": -2.15, "lower_mark_eV": -4.2, "upper_mark_eV": -0.4}}, "shares_within_0.3_eV_of_the_valence_band_top_percent": {"Pd 4d": 32, "Te 5p": 32, "S 3p": 29, "the rest": 6}, "shares_within_0.3_eV_of_the_conduction_band_bottom_percent": {"Pd 4d": 30, "Te 5p": 28, "S 3p": 22, "Te 5s": 3, "the rest": 17}, "shares_of_the_highest_filled_state_percent": {"Te 5p": 35, "Pd 4d": 31, "S 3p": 30, "the rest": 4}, "shares_of_the_lowest_empty_state_percent": {"Pd 4d": 31, "Te 5p": 25, "S 3p": 21, "Te 5s": 4, "the rest": 19}}, "ground_state": {"method": "r²SCAN+rVV10", "program": "our DFT code", "energy_above_hull_meV_per_atom": 31, "magnetic_order": "none"}, "notes_on_the_results": {"notes": ["The highest energy at which Cs 5p holds most of the states is −8.36 eV, and the next band begins 3.80 eV above that."]}, "run_times": {"this_property": ["Our DFT code, r²SCAN+rVV10 single point with density of states (5 atoms, 7×7×7 k-mesh, 16×16×16 k-mesh for the density of states): 84 s on 16 vCPUs (Intel Xeon)."]}}